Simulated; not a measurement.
{"formula": "PtS", "space_group": "P4_2/mmc", "property": "point defect", "of": {"defect": "interstitial Pt"}, "method": {"name": "HSE06 supercell at one k-point, with the atoms held where r²SCAN left them after a search in PBEsol, and corrected for its size", "program": "VASP 6.6.1, with our DFT code for the band gap and the permittivities, and pydefect 0.10.1 for the correction", "known_error": "This sort of defect wasn't checked systematically, but donors' levels deeper than 0.1 eV were 0.3 eV from measured ones on average, and anion vacancies' 0.5 eV."}, "notes": ["Charges from +4 to 0 were calculated, in a supercell of 48 atoms whose images lie 9.9 Å apart. There, at one k-point, VASP relaxed eleven defect structures with PBEsol, and then, with r²SCAN, the best at each charge that the defect held. A relaxation stops, often at its first step in the second functional, once it is predicted to gain under 4 meV more in the first or 8 meV in the second, and that gain is counted. One that runs out of steps may have up to 50 meV left. The size correction (after Kumagai and Oba) uses a static permittivity of 12.3 to 16.5 by axis.", "Each charge's spin was chosen in PBEsol, at a k-point that splits degenerate levels, so a higher one may be the true one. Only the nearest neighbours are listed, so longer bonds may be left out."], "caution": "Some of these results are doubtful; see the notes after them.", "structure": {"cell": {"a": 3.495, "c": 6.112}, "sites": [["Pt", "2c", 0, 0.5, 0], ["S", "2e", 0, 0, 0.25]], "relaxed_in": "r²SCAN", "starting_structure": "a measured one from the Crystallography Open Database"}, "values": {"host_band_gap_eV": 1.66, "stable_charges": [3, 2, 1, 0], "further_charges_may_be_stable": true, "transition_levels": [{"charges": "+3/+2", "above_valence_band_eV": 0.17, "below_conduction_band_eV": 1.49}, {"charges": "+2/+1", "above_valence_band_eV": 0.27, "below_conduction_band_eV": 1.39}, {"charges": "+1/0", "above_valence_band_eV": 1.03, "below_conduction_band_eV": 0.62}]}, "ground_state": {"method": "r²SCAN", "program": "our DFT code", "energy_above_hull_meV_per_atom": 0, "magnetic_order": "none"}, "notes_on_the_results": {"notes": ["VASP then ran HSE06 on four of the defect's structures and on the perfect cell, with the atoms held. Those are the states that were stable in r²SCAN or might become so, and the hybrid hasn't tested any other charge. The valence-band top is the perfect cell's highest level, moved by r²SCAN's step from its k-point to the true top, and the gap of 1.7 eV is HSE06's by our DFT code. These values leave out spin–orbit coupling, which narrows the ground state's gap by 0.09 eV.", "As the Fermi level rises through the gap, the defect's charge goes from +3 to +2, then +1, then 0. (+3/+2) lies 0.17 eV above the valence-band top and 1.49 eV below the conduction-band bottom. (+2/+1) lies 0.27 eV above the valence-band top and 1.39 eV below the conduction-band bottom. (+1/0) lies 1.03 eV above the valence-band top and 0.62 eV below the conduction-band bottom. No negative state was found to be stable in the gap.", "Counting from the valence-band top, the study from r²SCAN's energies, in the same gap, has (+2/+1) at 0.46 eV; (+1/0) at 1.06 eV.", "At a charge of +2, it has 4 S at 2.46 Å and 4 Pt at 2.64 Å. At a charge of +1, with one unpaired electron and 41% of the atoms' spin on one Pt, it has 4 S at 2.45 Å and 4 Pt at 2.67 Å. At a charge of +3, with one unpaired electron and 55% of the atoms' spin on two Pt, it has 2 S at 2.20 Å and 2 Pt at 2.67 Å, and one Pt atom has moved 1.0 Å away from it. At a charge of 0, it has 4 S at 2.44 Å and 4 Pt at 2.68 to 2.72 Å.", "Where Pt has a partly filled d or f shell, its levels are less sure, since its structures and spins are r²SCAN's, and a hybrid too can misplace such a shell. No run was made at a negative charge, since the search stops where PBEsol shows no level of the defect's own for more electrons, so such a state isn't ruled out. So near the valence-band top, and at so high a charge, (+3/+2) and (+2/+1) may not lie in the gap at all, given the error of the correction for the cell's size.", "The charge +2 is stable by only 0.05 eV, which is within this method's error, so it may not be stable at all.", "The remaining notes are on the crystal's structure and ground state.", "Learned potentials relaxed some other structures of this formula and put them higher, and DFT didn't calculate them, so one may still be lower.", "At its size, the gap in r²SCAN is typically 20 to 40% too narrow, by our tests, and can be under half the real one."]}, "run_times": {"this_property": ["Our DFT code, r²SCAN single point (4 atoms, 128 k-points): 1 s on 4 vCPUs (AMD EPYC).", "Our DFT code, HSE06 single point with band energies (4 atoms, 216 k-points, bands at 2 k-points): 30 s on 16 vCPUs (AMD EPYC).", "Our DFT code, r²SCAN single point with band energies (4 atoms, 405 k-points, bands at 4 k-points): 3 s on 4 vCPUs (AMD EPYC).", "Our DFT code, r²SCAN DFPT Γ-point phonons, permittivity and Born charges with their ground state (4 atoms, 486 k-points, 800-point k-mesh for the field's response in a reduced basis): 63 s on 16 vCPUs (AMD EPYC).", "pydefect, finite-size charge corrections, 15 runs: 2 s each on 4 vCPUs (Intel Xeon), summing to 30 s.", "Its runs, timed or not, include those on the perfect crystal, and the semilocal search for the defect's structures."]}}